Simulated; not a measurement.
{"formula": "NaInO2", "space_group": "R-3m", "property": "refractive index and optical absorption", "method": {"name": "r²SCAN by independent particles, moved to HSE06's gap, without excitons, local fields, phonons or spin–orbit coupling", "program": "dft", "known_error": "In our tests on 54 crystals with direct gaps over 1.2 eV, it missed the refractive index measured below the gap by 3% on average, while Abbe numbers were about a quarter too high, and absorption near the edge was often only half the measured."}, "notes": ["The onsets share the error of HSE06's gap. In our tests on 31 oxides and halides of Zn, Cd, Ga, In, Ge, Sn or Sb, HSE06's gap was nearly always narrower than the measured one, by 0.55 eV on average.", "The remaining notes are on the crystal's structure and ground state.", "The gap in r²SCAN is typically 20 to 30% too narrow, by our tests."], "caution": "The crystal's structure or ground state is in some doubt; see the notes after the results.", "values": {"refractive_index_at_long_wavelengths": 1.86, "electronic_permittivity": 3.44, "refractive_index_at_589_nm": 1.9, "refractive_index_at_589_nm_by_polarisation": {"across c": 1.92, "along c": 1.84}, "birefringence_at_long_wavelengths": 0.074, "birefringence_at_589_nm": 0.08, "abbe_number": 29, "onset_of_direct_absorption_at_1_per_μm_eV": 4.05, "onset_above_band_gap_eV": 0.45, "onset_of_direct_absorption_at_10_per_μm_eV": 4.53, "direct_absorption_at_589_nm_per_μm": 0, "efficiency_of_an_ideal_solar_cell_0.5_μm_thick_by_direct_absorption_percent": 0.1}, "structure": {"cell": {"a": 3.241, "c": 16.317}, "sites": [["Na", "3a", 0, 0, 0], ["In", "3b", 0, 0, 0.5], ["O", "6c", 0, 0, 0.2381]], "relaxed_in": "r²SCAN", "starting_structure": "a calculated one from the Materials Project"}, "measured": ["The measured optical gap is 3.85 eV, from a Tauc plot, at an unstated temperature, by diffuse reflectance, on a powder, taken here to be of the form with space group R-3m (Xiong et al., arXiv:2102.01154, 2021).", "A measured optical gap includes the effect of vibrations, which usually narrow it, by as much as 1 eV in the widest gaps. The exciton's binding lowers it too, and only some calculations include that. It can lie above a calculated one where the gap is indirect or forbidden, or where it is read from a Tauc plot, which depends on the kind of transition that is assumed."], "ground_state": {"method": "r²SCAN", "program": "dft", "energy_above_hull_meV_per_atom": 0, "magnetic_order": "none"}, "notes_on_the_results": {"notes": ["Every transition is moved up by 0.91 eV, which makes the least direct gap 3.67 eV, as in HSE06. The band gap in HSE06 is 3.59 eV, and without phonons nothing is absorbed between the two.", "The transition across r²SCAN's least direct gap, at Γ, is forbidden or nearly so: its Kane energy 2|p|²/m is under 0.01 eV. The first transition at that point whose mean Kane energy is 1 eV or more lies 0.36 eV higher.", "Direct absorption that is under 1 per μm, but can still matter in a thick piece, begins at the least direct gap of 3.67 eV.", "The polarisations' onsets lie close together: their spread, from where one reaches 1 per μm to where all do, is 0.06 eV.", "Up to 11 eV, the mean ε₂, smoothed, has a peak of 4.3 at 9.6 eV.", "The remaining notes are on the crystal's structure and ground state.", "Learned potentials relaxed some other structures of this formula and put them higher, and DFT didn't calculate them, so one may still be lower."]}, "run_times": {"this_property": ["HSE06 single point with band energies (4 atoms, 196 k-points, bands at 3 k-points): 6 s on 16 vCPUs (AMD EPYC).", "r²SCAN single point with independent-particle optics, 2 runs (4 atoms, 432 k-points): 4 s (1 k-point for the optics, 7 empty bands) and 29 s (12 empty bands) on 4 vCPUs (AMD EPYC).", "Together these used 3.8 vCPU-minutes."]}}